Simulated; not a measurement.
{"formula": "ScPuCl5", "space_group": "C2/c", "property": "band gap", "method": {"name": "HSE06, without phonons or spin–orbit coupling", "program": "dft", "known_error": "We have no test on such magnets, and in our tests on four magnetic dioxides of actinides HSE06 missed the measured gap by 0.3 eV on average."}, "notes": ["Spin–orbit coupling, which is left out, splits the 5f bands of plutonium, and may change this gap markedly.", "HSE06 with spin–orbit coupling isn't set up here for magnets.", "Coordinates of k are in the reciprocal axes of the conventional cell.", "The remaining notes are on the crystal's structure and ground state.", "A partly filled 5f shell has several states in r²SCAN, and a calculation can end in one that is up to 0.1 eV per atom above the lowest, with another gap and another ranking of the magnetic orders.", "r²SCAN puts the filled 5f levels of plutonium too high and the empty ones too low, so the real gap may be much wider than r²SCAN's, as it was by 1.5 to 2 eV in our tests of three dioxides.", "The ground state's two gaps alone don't show whether spin–orbit coupling has inverted the bands.", "r²SCAN+rVV10 can choose the wrong magnetic order, or give one to a crystal that really has none."], "caution": "The crystal's structure or ground state is in some doubt; see the notes after the results.", "values": {"band_gap_eV": 0.67, "gap_type": "direct", "valence_top_at": "zone-boundary point k = (0, 1, 0)", "conduction_bottom_at": "zone-boundary point k = (0, 1, 0)", "least_direct_gap_eV": 0.67, "band_gap_with_spin_orbit_eV": null}, "structure": {"cell": {"a": 9.147, "b": 9.232, "c": 9.501, "beta": 112.25}, "sites": [["Sc", "4c", 0.25, 0.25, 0], ["Pu", "4e", 0, 0.0731, 0.25], ["Cl", "4e", 0, 0.7614, 0.25], ["Cl", "8f", 0.0729, 0.3274, 0.1212], ["Cl", "8f", 0.1997, 0.0064, 0.5575]], "relaxed_in": "r²SCAN+rVV10", "starting_structure": "a calculated one from the Alexandria database"}, "ground_state": {"method": "r²SCAN+rVV10", "program": "dft", "energy_above_hull_meV_per_atom": 94, "band_gap_eV": 0.2, "band_gap_with_spin_orbit_eV": 0.1, "magnetic_order": "ferromagnetic"}, "notes_on_the_results": {"notes": ["Both edges belong to the majority spin.", "The remaining notes are on the crystal's structure and ground state.", "The ground state's moments on plutonium are the spins alone, without the orbital moments that spin–orbit coupling brings. The real moments on plutonium, and their order, may be quite different, or they may vanish."]}, "run_times": {"this_property": ["HSE06 single point with band energies, 3 runs (14 atoms, 30 k-points, bands at 5 k-points, spin-polarised): 11 to 35 min each on 16 vCPUs (Intel Xeon), summing to 70 min.", "PBEsol+U single point, 2 runs (14 atoms, 9 k-points, spin-polarised): 12 s to 1.7 min each on 4 vCPUs (Intel Xeon).", "PBEsol+U search for the lowest filling of the orbitals (14 atoms, 9 k-points, spin-polarised, light settings): 30 s on 4 vCPUs (Intel Xeon).", "Together these used 19 vCPU-hours."]}}